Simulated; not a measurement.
{"property": "capture of carriers at a defect's level", "host": "4H-SiC", "formula": "SiC", "space_group": "P6_3mc", "defect": "Ge on a site of Si next to O on a site of C", "symbol": "Ge_Si–O_C", "level": "(+1/0)", "lies_on": "the hexagonal site of Si and the quasi-cubic site of C", "series": ["Capture at the levels of Ge_Si–O_C in 4H-SiC", "Capture at the (+1/0) level of Ge_Si in 4H-SiC, alone and with a neighbouring defect", "Capture at the (+1/0) level of O_C in 4H-SiC, alone and with a neighbouring defect"], "method": "Every value is calculated by DFT, and not measured, in our plane-wave PAW DFT code. Each is under its method's name: the screened hybrid HSE06; DD-r²SCAN, which is r²SCAN with a share of 1/ε∞ = 0.151 of unscreened exact exchange; the middle-range hybrid HISS; or plain r²SCAN, whose gap is too narrow. The cell has 160 sites, on r²SCAN's lattice, with a shifted 2×2×2 k-mesh and smooth cutoffs centred on 510 eV (HSE06 and HISS) and 540 eV (DD-r²SCAN and r²SCAN). Each charge's start came from a search of many sites, shapes and spins in r²SCAN and HSE06, on an earlier build. HSE06 relaxed those starts. To find two states that a downhill path joins, one charge's structure is then given the other charge and relaxed. Each method relaxed both states at those spins, and followed each along the line through the minima, with closed shells kept unpolarised. Lower electronic states were searched for at both minima's structures, and not at the other points. The points take a looser SCF tolerance than the default, which moved a test's energy by under 0.2 meV. Where the carrier leaves its orbital on the defect, the difference of the two curves is extended as a straight line. Levels have Kumagai and Oba's correction (Phys. Rev. B 89, 195205), and count from that method's own band edges. The ions beyond the cell are added, as a second vibration that a point charge displaces, to the relaxation energies, Huang–Rhys factors, light, barriers and cross-sections. Cross-sections follow Alkauskas, Yan and Van de Walle (Phys. Rev. B 90, 075202), on each method's anharmonic curves. All take HSE06's electron–phonon coupling with the bands within 26 meV of the edge, uncorrected for the cell's charge, and a point charge's Sommerfeld factor at HSE06's harmonic mean mass. That analysis is by our own code. There is no spin–orbit coupling, dispersion term, vibrational entropy or narrowing of the gap by vibrations.", "lab_check": {"result": "This kind missed most of the marks that were set before it was compared with measurements. Only its levels passed. The figures are HSE06's, mostly for Si, Ge and GaN, and no gate oxide or silicon nitride was checked.", "levels": "Passed in HSE06 and DD-r²SCAN, and missed in the other two. 55 of 57 were found, and missed by 0.13 eV on average (10% of the gap), and by up to 0.67. DD-r²SCAN's missed by 0.13, HISS's by 0.18 and r²SCAN's by 0.28. Differences within a host missed by 0.14 eV, which is 90% of their mean size, though those over 0.2 eV had the right sign in 93% of pairs. The only three in oxides (Ga₂O₃ and ZnO) were all about 0.4 eV too shallow (34 to 71% of their depth). HSE06's gaps of GaN and AlN are 8% too narrow, and the other hybrids' 5 to 16% too wide. Oxides' gaps may be further off.", "relaxation_energies": "Missed. 20 were too large by 0.17 eV on average (53% of the measured mean), as an offset and not a factor, and the other hybrids' were larger still. In GaN about 0.07 eV of that comes from how the measured ones are defined. Changes within a host were good to 28%, and those over 0.1 eV had the right sign in 96% of pairs. Ten phonon energies were 37% too low, largely as they leave out the ions beyond the cell.", "light": "Missed. All 16 energies were too low, by 0.45 eV on average (17%; DD-r²SCAN's missed by 12% and HISS's by 11%) and by up to 1.3 in ZnO, though changes over 0.2 eV within a host all had the right sign. Ten widths in GaN were within 11% on average, but their order was unreliable.", "cross_sections": "Missed badly. 30 of 44 got a value. The 16 that release under three times their relaxation energy were off by a median factor of 10, and by up to 10⁵. The other 14 were off by a median factor of about 6,000, and by up to 10¹⁰ or more, nearly all too low, as were all 7 at attractive centres.", "barriers": "Missed. The cross-sections' own had a value for only 11, which missed by 0.02 eV on average, or as much as their size. Of the 16 classical barriers on the curves, 8 were under 0.1 eV, and the rest were 0.12 to 2.3 eV. So a high barrier or a small cross-section here doesn't show that the real capture is slow."}, "known_error": "A random sample, of 69 levels of 25 defects, was repeated in HSE06 in a cell about twice as large, at one k-point. In gaps over 2 eV the levels moved by 0.3% of the gap on average, the relaxation energies by 1.5% of their mean and the barriers by 5% of theirs. In narrower gaps those were 1.3%, 7% and 27%, the last mostly in a few cases. Cross-sections typically moved under twofold, but at worst by over 10⁵ (in Ge). By the later, fuller set of those repeats, about one in nine distances between the minima, and one in seven Huang–Rhys factors, moved by 10% or more. Searching 26 crossings in all coordinates changed their barriers by about 20% of their mean, and lowered 5 by over 0.1 eV. In a small cell, VASP's HSE06 repeated 172 sums of the two relaxation energies to 0.3% of their mean in the wider gaps, and to 0.5% in the narrower. In one more it ended in another electronic state, and was 55% higher. A barrier that rests on an extended curve is rough. Searching 61 defects again, with three times the random moves, found a lower state at 7 of their 183 stable charges (4%).", "definitions": "Q is the mass-weighted distance along the straight line from the higher charge's minimum (x = 0) to the lower's (x = 1). A charge's relaxation energy is its energy at the other's structure above its own minimum. Its phonon energy is from the cell's curvature along Q about that minimum, and its Huang–Rhys factor counts the phonons in its relaxation. A barrier on the curves is the least classical energy at which the two states meet, with the carrier at its band's edge. Tunnelling or a crossing off the line can make a real activation energy far lower, and a repulsive centre's field adds to it. Marcus's is (released − λ)²/4λ, for the mean relaxation energy λ, where the two are within twofold. A capture is inverted if it releases more than the final charge's relaxation energy. Light's energies are vertical ones, between the level and that band's edge. They're given where they lie in the gap and both charges keep the carrier on the defect, and don't show that it glows. A width is at half height, for a Gaussian. It takes one vibration along the line for all those in the cell, and so is narrower than they would give wherever soft and stiff ones both take part. A cross-section is for direct capture by many phonons alone, into one final structure, and is the coefficient over √(3kT/m), with the density-of-states mass. It leaves out capture through excited or hydrogen-like states, other vibrations, Auger capture and light, so a real one can be far larger. The carrier is taken to be in its band, though many oxides trap holes by themselves. A host's atom between the sites, with an empty site beside it, has sometimes just swung aside by about 1 Å, with its bonds whole. A small v is a vacancy.", "notes_with_values_in_HSE06_unless_they_name_another_method": ["Some of these results are doubtful; see the notes after them."], "band_gap_eV": {"HSE06": 3.14, "DD-r²SCAN": 3.5, "HISS": 3.68, "r²SCAN": 2.61}, "level_above_valence_band_eV": {"HSE06": 2.17, "DD-r²SCAN": 2.33, "HISS": 2.55, "r²SCAN": 1.78}, "distance_between_the_minima_u½Å": {"HSE06": 4.51, "DD-r²SCAN": 4.54, "HISS": 4.68, "r²SCAN": 4.41}, "longest_move_of_an_atom_Å": {"HSE06": 0.55, "DD-r²SCAN": 0.56, "HISS": 0.58, "r²SCAN": 0.54}, "part_of_each_relaxation_energy_from_ions_beyond_the_cell_eV": 0.09, "states": [{"charge": 1, "net_spin_μB": 1, "structure_in_HSE06": "One Ge lies on a 4-fold site of Si, with 3 C at 1.93 Å. One O lies 0.43 Å from a 4-fold site of C, with 3 Si at 1.85 to 1.86 Å. Those two atoms are 2.52 Å apart.", "relaxation_energy_eV": {"HSE06": 1.4, "DD-r²SCAN": 1.44, "HISS": 1.6, "r²SCAN": 1.3}, "phonon_energy_meV": {"HSE06": 31, "DD-r²SCAN": 32, "HISS": 33, "r²SCAN": 31}, "Huang_Rhys_factor": {"HSE06": 44.0, "DD-r²SCAN": 43.0, "HISS": 47.0, "r²SCAN": 40.0}}, {"charge": 0, "net_spin_μB": 0, "structure_in_HSE06": "One Ge lies on a 4-fold site of Si, with 3 C at 1.95 to 2.07 Å and 1 O at 2.45 Å. One O lies 0.75 Å from a 4-fold site of C, with 2 Si at 1.67 Å. Those two atoms are 2.45 Å apart.", "relaxation_energy_eV": {"HSE06": 0.46, "DD-r²SCAN": 0.51, "HISS": 0.56, "r²SCAN": 0.42}, "phonon_energy_meV": {"HSE06": 27, "DD-r²SCAN": 28, "HISS": 29, "r²SCAN": 26}, "Huang_Rhys_factor": {"HSE06": 15.0, "DD-r²SCAN": 16.0, "HISS": 17.0, "r²SCAN": 13.0}}], "electron_capture": {"reaction": "Ge_Si–O_C(+1) + e⁻ → Ge_Si–O_C(0)", "centre": "attractive", "energy_released_eV": {"HSE06": 0.97, "DD-r²SCAN": 1.17, "HISS": 1.13, "r²SCAN": 0.83}, "barrier_on_the_curves_eV": {"HSE06": "not found, as the level stops moving", "DD-r²SCAN": "not found, as the level stops moving", "HISS": "not found, as the level stops moving", "r²SCAN": "not found, as the level stops moving"}, "emitted_light_eV": {"HSE06": 0.51, "DD-r²SCAN": 0.66, "HISS": 0.57, "r²SCAN": 0.41}, "absorbed_light_that_frees_the_carrier_eV": {"HSE06": 2.38, "DD-r²SCAN": 2.6, "HISS": 2.73, "r²SCAN": 2.13}, "no_cross_section": "The curves give none."}, "hole_capture": {"reaction": "Ge_Si–O_C(0) + h⁺ → Ge_Si–O_C(+1)", "centre": "neutral", "energy_released_eV": {"HSE06": 2.17, "DD-r²SCAN": 2.33, "HISS": 2.55, "r²SCAN": 1.78}, "barrier_rests_on_an_extended_curve_in": "HSE06, DD-r²SCAN and r²SCAN", "barrier_on_the_curves_eV": {"r²SCAN": 0.06}, "emitted_light_eV": {"HSE06": 0.76, "DD-r²SCAN": 0.9, "HISS": 0.95, "r²SCAN": 0.48}, "its_width_at_0_K_eV": {"HSE06": 0.46, "DD-r²SCAN": 0.47, "HISS": 0.48}, "absorbed_light_that_frees_the_carrier_eV": {"HSE06": 2.63, "DD-r²SCAN": 2.84, "HISS": 3.11, "r²SCAN": 2.2}, "direct_multiphonon_cross_section_at_300_K_cm²": {"HSE06": 1.1e-16, "DD-r²SCAN": 2.6e-17, "HISS": 1.7e-17, "r²SCAN": 1.1e-15}, "its_range_among_the_hybrids_in_decades": 0.8, "in_HSE06": {"coupling_eV_per_u½Å": 0.011, "coupling_taken_at": "Ge_Si–O_C(+1)", "Sommerfeld_factor_at_300_K": 1.0, "coefficient_at_300_K_cm³_per_s": 9.7e-10, "cross_section_cm²": {"150 K": 4.8e-17, "450 K": 2e-16}, "its_activation_energy_near_300_K_eV": 0.04}}, "agreement_between_methods": {"the_level_lies": {"in the gap's upper half": "HSE06, DD-r²SCAN, HISS and r²SCAN"}, "the_electron's_capture_is": {"inverted": "HSE06, DD-r²SCAN, HISS and r²SCAN"}, "the_hole's_capture_is": {"inverted": "HSE06, DD-r²SCAN, HISS and r²SCAN"}, "range_of_λ_among_the_hybrids_as_percent_of_its_mean": 15}, "atoms_in_HSE06": {"orbital_that_takes_the_carrier": "By Löwdin's projections at x = 0.4 and one k-point, which can make like atoms differ, it has 37% on Ge1 (mostly p), 11% on Si2 (mostly p) and 11% on O1 (mostly p), and 6% on the half of the atoms that is furthest from the defect.", "bonds_and_near_distances_that_change_most_Å_from_+1_to_0": ["Si2–O1 1.847 → 2.355", "Si3–O1 1.856 → 1.674", "Si1–O1 1.846 → 1.671", "C2–Ge1 1.929 → 2.066", "Si2–C4 1.845 → 1.967", "Si4–C5 1.919 → 1.869"], "columns": "atom | place at x = 0, in Å from the defect's middle | move to x = 1, in Å | moments at x = 0 and 1, in μB | Bader charges likewise", "nearest_atoms": ["Ge1 | 1.03 0.59 0.43 | -0.15 -0.33 0.02 | 0.36 0.00 | 1.23 1.12", "O1 | -1.03 -0.59 -0.43 | -0.21 0.42 -0.28 | 0.10 0.00 | -1.73 -1.71", "Si1 | -2.30 0.49 0.35 | -0.06 0.08 -0.07 | 0.03 0.00 | 2.90 2.97", "Si2 | -0.72 -2.24 0.35 | 0.21 0.14 0.09 | 0.03 0.00 | 2.90 2.29", "Si3 | -0.73 -0.42 -2.25 | -0.07 0.09 -0.07 | 0.03 0.00 | 2.91 2.98", "C1 | 2.50 -0.42 -0.30 | 0.03 -0.03 0.01 | 0.04 0.00 | -2.53 -2.58", "C2 | 0.88 2.37 -0.30 | -0.06 -0.17 0.02 | 0.04 0.00 | -2.53 -2.53", "C3 | 0.89 0.51 2.35 | 0.01 -0.02 0.04 | 0.04 0.00 | -2.52 -2.57", "C4 | -2.24 -3.08 -0.28 | 0.10 0.12 0.02 | 0.00 0.00 | -2.87 -2.79", "C5 | -2.20 2.24 -0.28 | -0.06 0.08 -0.01 | 0.01 0.00 | -2.85 -2.88", "Si4 | -3.76 3.16 0.36 | -0.02 0.03 0.00 | 0.00 0.00 | 2.84 2.86"]}, "curves_in_HSE06": {"columns": "x | Q in u½Å | the cell's energy in eV above its own minimum, of Ge_Si–O_C(+1) | of Ge_Si–O_C(0). Brackets mark a point that the curve leaves out, as one charge's electrons are changing their state there or before it, and a dash one that wasn't obtained.", "points": ["-0.83 | -3.74 | 2.627 | 2.959", "-0.64 | -2.89 | 1.429 | 1.801", "-0.45 | -2.02 | 0.630 | 1.034", "-0.28 | -1.28 | 0.228 | 0.644", "0.00 | 0.00 | 0.000 | 0.374", "0.20 | 0.90 | 0.076 | 0.332", "0.40 | 1.80 | 0.255 | 0.283", "0.60 | 2.70 | 0.504 | 0.181", "0.80 | 3.60 | 0.844 | 0.060", "1.00 | 4.51 | 1.313 | 0.000", "1.33 | 5.99 | (2.384) | 0.243", "1.50 | 6.77 | (2.997) | 0.622", "1.73 | 7.78 | – | 1.422", "1.95 | 8.78 | – | 2.630"]}, "host_crystal": {"primitive_cell_Å": ["3.0779 0.0000 0.0000", "-1.5390 2.6655 0.0000", "0.0000 0.0000 10.0772"], "supercell_matrix": [[0, 4, 0], [2, -1, -1], [-5, -2, 0]], "nearest_image_Å": 12.3, "means_over_directions_in_r²SCAN": {"optical_permittivity": 6.64, "static_permittivity": 10.0, "mean_longitudinal_optical_phonon_meV": 121}, "masses_of_one_band_and_valley_in_HSE06": {"electron": {"density_of_states": 0.35, "harmonic_mean": 0.34}, "hole": {"density_of_states": 1.6, "harmonic_mean": 0.68}}}, "notes_on_the_results": {"notes_with_values_in_HSE06_unless_they_name_another_method": ["This Ge_Si–O_C(+1) lies 0.03 eV above the lowest that was found at that charge, which lies on the hexagonal site of C and the quasi-cubic site of Si. The level between the two charges' lowest states, which needs a change of site, is at 2.20 eV from the valence band's edge.", "In HSE06, DD-r²SCAN, HISS and r²SCAN the level stops moving along the line before it reaches the conduction band. An excited state, which an extended curve may follow, or other motions could still take it there, so this doesn't show that electrons are captured slowly."]}, "run_times": ["HSE06 relaxation and search for lower electronic states in our DFT code, 3 runs (160 atoms): 25 to 31 s each on one H100.", "HSE06 in our DFT code: both charges' relaxations, the points of both curves, and the searches for lower electronic states (160 atoms): 234 s on one H100.", "HSE06 relaxation of the perfect supercell, and band edges in the primitive cell, in our DFT code (160 atoms): 17 s on one H200.", "HSE06 electron–phonon couplings with the band edges in our DFT code (160 atoms): 142 s on one H100.", "DD-r²SCAN in our DFT code: both charges' relaxations, the points of both curves, and the searches for lower electronic states (160 atoms): 278 s on one H100.", "DD-r²SCAN relaxation of the perfect supercell, and band edges in the primitive cell, in our DFT code (160 atoms): 22 s on one H200.", "HISS in our DFT code: both charges' relaxations, the points of both curves, and the searches for lower electronic states (160 atoms): 263 s on one H100.", "HISS relaxation of the perfect supercell, and band edges in the primitive cell, in our DFT code (160 atoms): 24 s on one H200.", "r²SCAN in our DFT code: both charges' relaxations, the points of both curves, and the searches for lower electronic states (160 atoms): 1,374 s on 32 vCPUs (AMD EPYC 9755).", "r²SCAN relaxation of the perfect supercell, and band edges in the primitive cell, in our DFT code (160 atoms): 27 s on 32 vCPUs (AMD EPYC)."]}